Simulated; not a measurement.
{"formula": "K2MnP2S7", "space_group": "P-1", "property": "relaxed structure and formation energy", "method": {"name": "r²SCAN+rVV10", "program": "dft"}, "notes": ["The hull is built from a list of measured and predicted phases of these elements, in the same method. Most of those were relaxed by a learned potential and then loosely by DFT, which in a few left the potential's cell as it was.", "In our tests the cohesive energies of 22 transition metals missed by 0.4 eV per atom on average, and a compound carries its elements' errors in proportion.", "A label such as K1 counts that element's sites, in the structure's order.", "Our list of phases has no other structure of this formula, so none was compared.", "Its gap is called direct or indirect in the zone of the magnetic cell, which is twice as large as the crystal's primitive cell and folds its bands.", "Without a U, the gap in r²SCAN+rVV10 of a compound with moments on an open d shell can be several times too narrow.", "r²SCAN+rVV10 can choose the wrong magnetic order, or give one to a crystal that really has none."], "values": {"formation_energy_eV_per_atom": -0.861, "energy_above_hull_meV_per_atom": 0, "cohesive_energy_eV_per_atom": 3.69, "band_gap_eV": 0.61, "gap_is_direct": false, "least_direct_gap_eV": 0.65, "density_g_per_cm3": 2.39, "volume_Å3_per_atom": 24.29, "magnetic_order": "antiferromagnetic", "kind_of_order_is_decided_in_this_method": true, "net_moment_μB_per_formula_unit": 0.0, "dimensions_of_bonding": 3, "is_polar": false, "nearest_neighbours_Å": {"P–S": 1.98, "Mn–S": 2.34, "K–S": 3.16}, "neighbours": {"K1": "9 S at 3.16 to 3.83 Å [1 more S at 4.33 Å]", "K2": "9 S at 3.24 to 3.82 Å [1 more S at 4.15 Å]", "Mn": "6 S (5 at 2.34 to 2.54 and 1 at 2.87 Å) [MnS₆ octahedron, uneven bonds, angles 77 to 100°]", "P1": "4 S at 1.99 to 2.08 Å", "P2": "3 S (1 at 1.98, 1 at 2.03 and 1 at 2.06 Å) and 1 P at 2.25 Å", "S1": "1 P at 1.99 Å and 4 K at 3.28 to 3.47 Å", "S2": "1 P at 1.98 Å and 4 K (2 at 3.29 to 3.32 and 2 at 3.82 to 3.83 Å)", "S3, S4, S6 and S7": "1 P at 2.03 to 2.06 Å, 1 Mn at 2.34 to 2.54 Å (P–S–Mn 90 to 101°) and 2 K at 3.16 to 3.44 Å", "S5": "1 P at 2.08 Å, 2 Mn at 2.44 and 2.87 Å and 2 K at 3.49 and 3.75 Å"}, "shortest_distances_of_other_pairs_Å": {"Mn–P": 3.11, "K–P": 3.77, "Mn–Mn": 3.9}, "lowest_mixture_of_other_formulas": [{"formula": "K2MnP2S6", "space_group": "P2_1/c", "share_of_atoms": 0.458, "formation_energy_eV_per_atom": -0.921, "structure_is_from": "the Materials Project"}, {"formula": "K2P2S6", "space_group": "Immm", "share_of_atoms": 0.417, "formation_energy_eV_per_atom": -0.796, "structure_is_from": "the Materials Project"}, {"formula": "MnS2", "space_group": "P-3m1", "share_of_atoms": 0.125, "formation_energy_eV_per_atom": -0.8, "structure_is_by_analogy": true}], "energy_above_that_mixture_meV_per_atom": -7}, "structure": {"cell": {"a": 8.384, "b": 8.765, "c": 8.853, "alpha": 72.6, "beta": 73.62, "gamma": 74.24}, "sites": [["K", "2i", 0.1579, 0.0498, 0.1161], ["K", "2i", 0.1626, 0.619, 0.5374], ["Mn", "2i", 0.4911, 0.325, 0.1974], ["P", "2i", 0.1881, 0.6053, 0.1097], ["P", "2i", 0.4419, 0.9427, 0.4361], ["S", "2i", -0.0213, 0.7323, 0.2231], ["S", "2i", 0.1901, 0.9977, 0.4944], ["S", "2i", 0.2033, 0.3582, 0.2023], ["S", "2i", 0.2137, 0.6791, 0.8625], ["S", "2i", 0.4152, 0.6221, 0.1491], ["S", "2i", 0.4603, 0.2996, 0.497], ["S", "2i", 0.4608, 0.9582, 0.8044]], "relaxed_in": "r²SCAN+rVV10", "before_relaxation": {"source": "a guess, made by putting other elements into another crystal's structure, and relaxing or resizing it with learned potentials", "space_group": "P-1", "cell": {"a": 8.587, "b": 9.023, "c": 9.083, "alpha": 70.82, "beta": 74.11, "gamma": 74.13}, "sites": [["K", "2i", 0.1669, 0.053, 0.1121], ["K", "2i", 0.1745, 0.6168, 0.5459], ["Mn", "2i", 0.4884, 0.3226, 0.1997], ["P", "2i", 0.1987, 0.6033, 0.1101], ["P", "2i", 0.4412, 0.9467, 0.4386], ["S", "2i", 0.0007, 0.7277, 0.2216], ["S", "2i", 0.1971, 0.9972, 0.4916], ["S", "2i", 0.2075, 0.3607, 0.1986], ["S", "2i", 0.2199, 0.6872, 0.8675], ["S", "2i", 0.4236, 0.607, 0.1515], ["S", "2i", 0.4606, 0.2898, 0.4945], ["S", "2i", 0.4653, 0.9501, 0.798]]}}, "notes_on_the_results": {"notes": ["DFT reaches this structure both by itself and after a learned potential has taken the relaxation's first steps. No distortion of lower symmetry was looked for, except any that an order of spins or orbitals brings, so the crystal may be unstable against one.", "Through its 6 S, Mn shares edges with 1 Mn and 2 P, and corners with 2 P. Through its 4 S, P1 shares edges with 2 Mn. Through its 3 S, P2 shares corners with 2 Mn. That count leaves out K.", "The formation energy is relative to bcc K, antiferromagnetic δ-Mn (lower in r²SCAN+rVV10 than its usual form), black P (measured enthalpies usually start from red P or else from white P, which lies higher) and orthorhombic S₈."], "on_the_method": {"known_error": "On compounds with a large volume per atom in our tests, it missed measured formation enthalpies by 0.06 eV per atom and volumes by 1.7% on average. Its competing phases and elements may have used any of our builds. Put on one zero, their energies agreed within 0.13 meV per atom in nine of ten, but about one magnetic run in fifty ended in another state."}}, "run_times": {"relaxation_and_ground_state": ["The learned potential PET-OMat, first guess at the structure, which DFT may not use (24 atoms): 9 s on 4 vCPUs (Intel Xeon).", "r²SCAN+rVV10 single point, 30 runs (spin-polarised): from 7 s (24 atoms, 3×3×3 k-mesh, light settings) to 71 s (24 atoms, 80 k-points) on 16 vCPUs, summing to 12 min.", "r²SCAN+rVV10 relaxation, 3 runs (24 atoms, spin-polarised): from 36 s (3×3×3 k-mesh, 7 steps) to 48 s (36 k-points, 9 steps) on 16 vCPUs (AMD EPYC), summing to 2.1 min.", "r²SCAN+rVV10 single point with band energies, 2 runs (48 atoms, 40 k-points, spin-polarised): 65 s (bands at 23 k-points) and 2.2 min (bands at 91 k-points) on 16 vCPUs (AMD EPYC).", "Together these used 4.5 vCPU-hours."]}}